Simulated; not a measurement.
{"what": "Decomposition of SiF3N(CH3)2 in the gas", "formula": "SiC2H6NF3", "about": "The first step by which one uncharged molecule falls into two, in the gas, which competes with atomic layer deposition. Routes of several steps, chains of radicals, reactions between molecules and those on surfaces weren't searched, and any of them can be far faster. The molecule is a precursor, a co-reactant or a possible by-product of a cycle that deposits a conductor, and may never have been made. Formulas show which atoms are joined, and no multiple bonds.", "method": {"program": "The DFT code, in Gaussian basis sets, with all electrons and scalar relativity (X2C), but for the values that are marked as in plane waves.", "search": "The learned potential OrbMol-v2 searched each species' shapes, conformers and spins. It also ranked the breaking of every bond outside a ring, and the usual eliminations, in which an atom or group moves through a ring of up to six to another that then leaves. It sought the saddles of up to six with low products. DFT followed the loss of each ligand from a metal, and what the potential found likeliest of the rest. Retro-ene steps, those that break two bonds of a ring, and most within one alkyl group weren't searched.", "structures": "The lowest few forms of each low spin, and the saddles, were relaxed in PBE0-D3(BJ), which also gave the harmonic vibrations. That used x2c-TZVPPall on C and H, and the energies' basis on other atoms.", "energies": "Single points on those structures, each with a search for lower electronic states, in x2c-TZVPPall (quadruple zeta from K on) with added diffuse functions, and with no counterpoise correction. Open shells are unrestricted, and so is a singlet where that lowers it. Each species has the spin that is lowest in ωB97M-V, which is the main method, and a saddle has the molecule's. ωB97M(2) is a double hybrid, which can fail badly for a partly filled d shell.", "CCSD(T)": "On restricted Hartree–Fock orbitals, in x2c-TZVPPall, plus MP2's change on going to x2c-QZVPPall with added diffuse functions. Hf to Hg instead have cc-pwCVTZ-PP and cc-pwCVQZ-PP, with core potentials. The valence is correlated, with any shells just under it. It isn't extrapolated to a complete basis.", "plane_waves": "Four functionals that are used on metals' surfaces are shown for comparison, and enter no rate. They are PAW single points on the same structures and spins, with 10 Å or more between periodic images, and cutoffs centred on 510 or 570 eV. RPBE has no dispersion, and optB88-vdW is close kin to rev-vdW-DF2, so their agreement shows little.", "thermal_terms": "An ideal gas of rigid rotors with unscaled harmonic vibrations, in one conformer. The entropy of modes under about 100 cm⁻¹ is damped by Grimme's formula. All the methods share these terms, and the spin–orbit shift.", "charges_and_bond_orders": "Intrinsic charges come from the DFT code's own form of intrinsic atomic orbitals, and bond orders are Wiberg–Mayer indices in similar orbitals.", "rates": "A channel with a saddle has transition-state theory's rate, with no tunnelling. One without is a rough ceiling, as no path was calculated: the equilibrium constant, times the rate at which its products would rejoin at every collision of hard spheres 5 Å across. That ceiling and kT/h cap every channel. A barrier to rejoining, a change of spin or the need to line up can make the real rate lower by powers of ten. Each is then slowed to 100 Pa of N2 by Lindemann and Hinshelwood's formula, with strong collisions and harmonic states. They're forward rates alone, and an error of 10 kJ/mol changes one 8-fold at 300 °C. The shared entropies' error can be tenfold too, and isn't in the spread."}, "check_against_measurements": "On 36 measured main-group bond enthalpies (nearly all to H, halogens or alkyls, and none of them to Ga or In), ωB97M-V is off by a mean of 10 kJ/mol (3.1%), and passes the marks that were set beforehand. A check on 9 measured activation energies (of β-hydride elimination from alkyls of B, Al and Ga, and of the decay of SiH4, Si2H6 and GeH4) missed its marks, as only 5 gave a saddle in PBE0. With ωB97M-V added for such saddles, 9 of the same cases give one, and ωB97M-V is off by a mean of 10 kJ/mol (6.3%), and most on Si2H6, whose saddle lies under its products. Its changes between like molecules are 83% off, and too few are clear for a verdict. Against 5 measured rates of silanes' and aluminium alkyls' eliminations at high pressure, the rates were off by a mean factor of 18.1 in ωB97M-V, 19.8 in PBE0-D3(BJ) and 86.0 in r²SCAN-D4. As free-energy barriers, in ωB97M-V, 8 differences between them of over 0.2 eV (0.68 on average) were 29% off, and 100% had the right sign. So ωB97M-V missed our pass mark (tenfold, with differences under 50% off and 85% right in sign). No transition metal's rate was checked, nor the slowing at low pressure.", "searched": {"starts_of_the_molecule": 16, "channels_ranked_by_the_learned_potential": 7, "saddles_sought": 1, "saddles_that_it_found": 1}, "channels": [{"reaction": "SiF3N(CH3)2 → SiF3NCH3 + CH3", "how": "a covalent bond breaks", "products_less_the_molecule": {"enthalpy_at_298_K_kJ_per_mol": {"ωB97M-V": 372.8, "PBE0-D3(BJ)": 362.8, "r²SCAN-D4": 335.2, "ωB97M(2)": 379.4, "CCSD(T)": 372.7}, "agreement": "They agree on its sign, and span 44 kJ/mol, or 12% of ωB97M-V's.", "the_same_in_plane_waves": {"rev-vdW-DF2": 363.8, "r²SCAN+rVV10": 337.3, "optB88-vdW": 355.1, "RPBE": 319.7}, "PBE0-D3(BJ)_entropy_at_298_K_and_1_bar_J_per_mol_K": 182}, "ceiling_on_the_forward_rate_at_300_°C": {"log10_per_s_in_100_Pa_of_N2": {"ωB97M-V": -14.4, "PBE0-D3(BJ)": -13.5, "r²SCAN-D4": -11.0, "ωB97M(2)": -15.0, "CCSD(T)": -14.4}, "in_ωB97M-V": {"at_high_pressure": {"log10_per_s": -14.4, "Arrhenius_energy_kJ_per_mol": 372, "log10_of_the_prefactor_per_s": 19.5}, "log10_of_the_share_of_10_Pa_of_this_reactant_that_this_step_alone_would_split_at_equilibrium": -10.2}}}, {"reaction": "SiF3N(CH3)2 → CH3NCH2 + SiHF3", "how": "H moves from C to Si through a ring of 4 atoms, and the bond between that Si and N breaks", "products_less_the_molecule": {"enthalpy_at_298_K_kJ_per_mol": {"ωB97M-V": 170.6, "PBE0-D3(BJ)": 178.3, "r²SCAN-D4": 172.7, "ωB97M(2)": 167.7, "CCSD(T)": 164.2}, "agreement": "They agree on its sign, and span 14 kJ/mol, or 8% of ωB97M-V's.", "the_same_in_plane_waves": {"rev-vdW-DF2": 154.2, "r²SCAN+rVV10": 175.8, "optB88-vdW": 153.3, "RPBE": 122.4}, "PBE0-D3(BJ)_entropy_at_298_K_and_1_bar_J_per_mol_K": 165}, "saddle": {"notes": "It's the lowest of 24 tries with the learned potential, refined in PBE0-D3(BJ). Only the potential's own saddle, which lies close by, was followed downhill to both sides.", "over_the_molecule": {"enthalpy_at_298_K_kJ_per_mol": {"ωB97M-V": 326.2, "PBE0-D3(BJ)": 320.3, "r²SCAN-D4": 311.3, "ωB97M(2)": 332.1, "CCSD(T)": 335.4}, "agreement": "They agree on its sign, and span 24 kJ/mol, or 7% of ωB97M-V's.", "the_same_in_plane_waves": {"rev-vdW-DF2": 294.0, "r²SCAN+rVV10": 312.9, "optB88-vdW": 295.4, "RPBE": 294.6}, "PBE0-D3(BJ)_entropy_at_298_K_and_1_bar_J_per_mol_K": 6}, "in_PBE0-D3(BJ)": {"imaginary_wavenumber_cm⁻¹": 878, "breaking": [{"bond": "C–H", "length_Å": 1.826, "PBE0_order": 0.26}, {"bond": "Si–N", "length_Å": 1.812, "PBE0_order": 0.59}], "forming": [{"bond": "Si–H", "length_Å": 1.658, "PBE0_order": 0.48}], "atoms_Å": "C 0.000 0.000 0.000; H 0.107 0.426 0.986; H -1.539 -0.450 0.875; H 0.754 -0.741 -0.284; N -0.718 0.584 -0.934; C -0.415 0.459 -2.341; H 0.403 -0.252 -2.484; H -1.295 0.127 -2.892; H -0.106 1.424 -2.746; Si -2.371 0.500 -0.199; F -2.859 1.385 1.041; F -3.104 -0.849 -0.651; F -3.033 1.440 -1.342"}}, "forward_rate_at_300_°C": {"log10_per_s_in_100_Pa_of_N2": {"ωB97M-V": -16.4, "PBE0-D3(BJ)": -15.9, "r²SCAN-D4": -15.1, "ωB97M(2)": -17.0, "CCSD(T)": -17.3}, "in_ωB97M-V": {"at_high_pressure": {"log10_per_s": -16.4, "Arrhenius_energy_kJ_per_mol": 329, "log10_of_the_prefactor_per_s": 13.5}, "log10_of_the_share_of_10_Pa_of_this_reactant_that_this_step_alone_would_split_at_equilibrium": -1.4}}}, {"reaction": "SiF3N(CH3)2 → SiF3N(CH2)(CH3) + H", "how": "a covalent bond breaks", "products_less_the_molecule": {"enthalpy_at_298_K_kJ_per_mol": {"ωB97M-V": 391.0, "PBE0-D3(BJ)": 378.3, "r²SCAN-D4": 372.5, "ωB97M(2)": 394.1, "CCSD(T)": 393.4}, "agreement": "They agree on its sign, and span 22 kJ/mol, or 6% of ωB97M-V's.", "the_same_in_plane_waves": {"rev-vdW-DF2": 385.2, "r²SCAN+rVV10": 372.3, "optB88-vdW": 382.2, "RPBE": 364.0}, "PBE0-D3(BJ)_entropy_at_298_K_and_1_bar_J_per_mol_K": 130}, "ceiling_on_the_forward_rate_at_300_°C": {"log10_per_s_in_100_Pa_of_N2": {"ωB97M-V": -18.1, "PBE0-D3(BJ)": -16.9, "r²SCAN-D4": -16.4, "ωB97M(2)": -18.4, "CCSD(T)": -18.3}, "in_ωB97M-V": {"at_high_pressure": {"log10_per_s": -18.1, "Arrhenius_energy_kJ_per_mol": 395, "log10_of_the_prefactor_per_s": 17.9}, "log10_of_the_share_of_10_Pa_of_this_reactant_that_this_step_alone_would_split_at_equilibrium": -12.3}}}], "these_channels_together": {"conditions": "10 Pa of the vapour in 100 Pa of N2. In ωB97M-V at 300 °C the fastest is SiF3N(CH3)2 → SiF3NCH3 + CH3, which has only a ceiling. It's for single molecules, with no oligomer counted.", "fastest_of_them_at_300_°C": "the same in every method", "log10_of_the_ceiling_on_the_forward_rate_per_s": {"100 °C": {"ωB97M-V": -32.2, "PBE0-D3(BJ)": -31.1, "r²SCAN-D4": -27.4, "ωB97M(2)": -33.1, "CCSD(T)": -32.6}, "200 °C": {"ωB97M-V": -21.6, "PBE0-D3(BJ)": -20.5, "r²SCAN-D4": -17.5, "ωB97M(2)": -22.3, "CCSD(T)": -21.6}, "300 °C": {"ωB97M-V": -14.4, "PBE0-D3(BJ)": -13.5, "r²SCAN-D4": -11.0, "ωB97M(2)": -15.0, "CCSD(T)": -14.4}, "400 °C": {"ωB97M-V": -9.4, "PBE0-D3(BJ)": -8.6, "r²SCAN-D4": -6.5, "ωB97M(2)": -9.9, "CCSD(T)": -9.4}}, "spread_across_methods_in_powers_of_ten": {"100 °C": 5.7, "200 °C": 4.8, "300 °C": 4.0, "400 °C": 3.4}, "°C_at_which_the_ceiling_on_the_forward_rate_reaches_0.01_per_s": {"ωB97M-V": 635, "PBE0-D3(BJ)": 610, "r²SCAN-D4": 540, "ωB97M(2)": 650, "CCSD(T)": 635}, "°C_at_which_SiF3N(CH3)2 → SiF3NCH3 + CH3_alone_would_split_1%_of_10_Pa_of_its_reactant_at_equilibrium": {"ωB97M-V": "over 800", "PBE0-D3(BJ)": "over 800", "r²SCAN-D4": 720, "ωB97M(2)": "over 800", "CCSD(T)": "over 800"}}, "species": [{"species": "SiF3N(CH3)2", "spin_in_ωB97M-V": "singlet", "in_PBE0-D3(BJ)": {"bond_lengths_Å": {"C–H": [1.09, 1.1], "C–N": [1.45], "Si–N": [1.67], "Si–F": [1.58]}, "dipole_moment_D": 2.89, "highest_filled_level_eV": -7.3, "orbital_gap_eV": 6.99, "zero_point_energy_kJ_per_mol": 243.2, "entropy_at_298_K_J_per_mol_K": 374, "atoms_Å": "C 0.000 0.000 0.000; H 0.817 0.727 0.046; H -0.467 -0.038 0.984; H 0.433 -0.984 -0.214; N -0.961 0.390 -1.009; C -0.408 0.506 -2.341; H 0.000 -0.448 -2.694; H -1.170 0.833 -3.049; H 0.399 1.246 -2.353; Si -2.607 0.397 -0.722; F -2.896 0.834 0.765; F -3.344 -0.991 -0.900; F -3.328 1.382 -1.719"}}, {"species": "CH3", "spin_in_ωB97M-V": "doublet", "in_PBE0-D3(BJ)": {"bond_lengths_Å": {"C–H": [1.08]}, "atoms_Å": "C 0.000 0.000 0.000; H 0.208 0.568 0.894; H -0.318 -1.029 0.076; H 0.110 0.460 -0.970"}}, {"species": "SiF3NCH3", "spin_in_ωB97M-V": "doublet", "in_PBE0-D3(BJ)": {"bond_lengths_Å": {"C–H": [1.09, 1.1], "C–N": [1.42], "Si–N": [1.7], "Si–F": [1.57, 1.58]}, "atoms_Å": "C 0.000 0.000 0.000; H -0.322 -0.427 0.965; H 0.808 -0.646 -0.363; H 0.381 0.999 0.224; N -1.139 0.064 -0.838; Si -1.713 -1.211 -1.811; F -2.951 -1.884 -1.112; F -0.654 -2.345 -2.102; F -2.175 -0.639 -3.198"}}, {"species": "SiF3N(CH2)(CH3)", "spin_in_ωB97M-V": "doublet", "in_PBE0-D3(BJ)": {"bond_lengths_Å": {"C–H": [1.08, 1.09], "C–N": [1.39, 1.45], "Si–N": [1.69], "Si–F": [1.57, 1.58]}, "atoms_Å": "C 0.000 0.000 0.000; H -0.923 0.501 -0.248; H 0.825 0.537 0.440; N 0.242 -1.236 -0.578; C -0.877 -1.868 -1.256; H -1.259 -1.205 -2.036; H -0.561 -2.798 -1.729; H -1.688 -2.089 -0.556; Si 1.661 -2.097 -0.260; F 2.850 -1.097 -0.024; F 1.593 -3.025 1.013; F 1.989 -3.049 -1.470"}}, {"species": "H", "spin_in_ωB97M-V": "doublet"}, {"species": "CH3NCH2", "spin_in_ωB97M-V": "singlet", "in_PBE0-D3(BJ)": {"bond_lengths_Å": {"C–H": [1.09, 1.1], "C–N": [1.26, 1.44]}, "atoms_Å": "C 0.000 0.000 0.000; H 0.490 0.944 -0.275; H -1.029 0.052 0.350; N 0.572 -1.117 -0.072; C 1.933 -1.149 -0.540; H 2.561 -1.608 0.227; H 1.991 -1.792 -1.421; H 2.336 -0.158 -0.790"}}, {"species": "SiHF3", "spin_in_ωB97M-V": "singlet", "in_PBE0-D3(BJ)": {"bond_lengths_Å": {"Si–F": [1.57], "Si–H": [1.46]}, "atoms_Å": "F 0.000 0.000 0.000; Si 1.200 0.806 -0.621; H 2.209 -0.104 -1.154; F 1.814 1.719 0.503; F 0.634 1.735 -1.757"}}], "relaxed_again_in_plane_waves": {"method": "From the same search, relaxed in rev-vdW-DF2 with the spin held, and with vibrations by finite differences. Its entropy is harmonic, at 1 bar, with softer modes raised to 50 cm⁻¹.", "species": [{"species": "SiF3N(CH3)2", "in_rev-vdW-DF2": {"spin": "singlet", "entropy_at_298_K_J_per_mol_K": 381, "wavenumbers_cm⁻¹_(imaginary_as_negative)": "30 101 168 205 206 265 276 298 359 392 400 642 845 912 947 1013 1065 1089 1138 1169 1309 1408 1432 1434 1440 1458 1483 2898 2902 2940 2949 3028 3028"}}]}, "run_times": ["search over shapes, conformers and spins, with the learned potential OrbMol-v2, 6 runs (4 to 13 atoms): 8 to 29 s each on 4 vCPUs (AMD EPYC, Intel Xeon).", "rev-vdW-DF2 relaxations and vibrations in plane waves, in the DFT code (13 atoms): 597 s on 8 vCPUs (AMD EPYC).", "single points in four functionals in plane waves, in the DFT code, 9 runs (1 to 13 atoms): 67 to 162 s each on 8 vCPUs (AMD EPYC).", "PBE0-D3(BJ) relaxations and vibrations, in the DFT code, 7 runs (1 to 13 atoms): 3 to 119 s each on 4 vCPUs (AMD EPYC).", "single points in four functionals, with PBE0's charges and bond orders, in the DFT code, 8 runs (1 to 13 atoms): 4 to 94 s each on 4 vCPUs (AMD EPYC).", "survey of the ways to fall apart, with the learned potential OrbMol-v2 (13 atoms): 30 s on 4 vCPUs (Intel Xeon).", "CCSD(T) in a triple-zeta basis, and MP2 in a quadruple-zeta one, in the DFT code, 3 runs (12 to 13 atoms): 50 to 342 s each on 16 vCPUs (AMD EPYC).", "CCSD(T) in a triple-zeta basis, and MP2 in a quadruple-zeta one, in the DFT code, 3 runs (1 to 5 atoms): 2 to 9 s each on 4 vCPUs (AMD EPYC).", "CCSD(T) in a triple-zeta basis, and MP2 in a quadruple-zeta one, in the DFT code, 2 runs (8 to 9 atoms): 12 to 239 s each on 8 vCPUs (AMD EPYC).", "search for a saddle point, with the learned potential OrbMol-v2 (13 atoms): 195 s on 4 vCPUs (AMD EPYC).", "PBE0-D3(BJ) saddle search and vibrations, in the DFT code (13 atoms): 111 s on 4 vCPUs (AMD EPYC)."]}